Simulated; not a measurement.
{"formula": "Y3Ni2Ga7", "space_group": "Cmmm", "property": "relaxed structure and formation energy", "method": {"name": "r²SCAN", "program": "dft", "known_error": "On alloys and other crystals with few anions or none in our tests, it missed measured formation enthalpies by 0.05 eV per atom and volumes by 1.5% on average. Its competing phases and elements may have used any of our builds. Put on one zero, their energies agreed within 0.13 meV per atom in nine of ten, but about one magnetic run in fifty ended in another state."}, "notes": ["A learned potential took the relaxation's first steps, and DFT finished it. No distortion of lower symmetry was looked for, except any that an order of spins or orbitals brings, so the crystal may be unstable against one.", "The hull is built from a list of measured and predicted phases of these elements, in the same method. Most of those were relaxed by a learned potential and then loosely by DFT, which in a few left the potential's cell as it was.", "In our tests the cohesive energies of 22 transition metals missed by 0.4 eV per atom on average, and a compound carries its elements' errors in proportion.", "The states at the Fermi level are averaged over about 0.1 eV.", "A label such as Y1 counts that element's sites, in the structure's order.", "The formation energy is relative to hcp Y (ferromagnetic in r²SCAN, unlike the real metal; the moments lower that metal by about 40 meV per Y atom), ferromagnetic fcc Ni and α-Ga.", "Our list of phases has no other structure of this formula, so none was compared."], "structure": {"cell": {"a": 4.14, "b": 25.506, "c": 4.148}, "sites": [["Y", "2a", 0, 0, 0], ["Y", "4j", 0, 0.3181, 0.5], ["Ni", "4i", 0, 0.1303, 0], ["Ga", "2c", 0.5, 0, 0.5], ["Ga", "4i", 0, 0.2223, 0], ["Ga", "4i", 0, 0.4139, 0], ["Ga", "4j", 0, 0.0863, 0.5]], "relaxed_in": "r²SCAN", "before_relaxation": {"source": "a calculated one from the Alexandria database", "space_group": "Cmmm", "cell": {"a": 4.181, "b": 25.794, "c": 4.16}, "sites": [["Y", "2a", 0, 0, 0], ["Y", "4j", 0, 0.3186, 0.5], ["Ni", "4i", 0, 0.1308, 0], ["Ga", "2c", 0.5, 0, 0.5], ["Ga", "4i", 0, 0.2222, 0], ["Ga", "4i", 0, 0.4141, 0], ["Ga", "4j", 0, 0.0856, 0.5]]}}, "values": {"formation_energy_eV_per_atom": -0.671, "energy_above_hull_meV_per_atom": 25, "cohesive_energy_eV_per_atom": 4.13, "band_gap_eV": 0.0, "states_at_fermi_level_per_eV_per_atom": 0.44, "unenhanced_sommerfeld_coefficient_mJ_per_K2_per_mol_of_atoms": 1.03, "density_g_per_cm3": 6.61, "volume_Å3_per_atom": 18.25, "magnetic_order": "none", "dimensions_of_bonding": 3, "is_polar": false, "nearest_neighbours_Å": {"Ni–Ga": 2.35, "Y–Ga": 2.93}, "neighbours": {"Y1": "12 Ga (4 at 2.93 and 8 at 3.02 Å)", "Y2": "10 Ga (4 at 3.11, 4 at 3.20 and 2 at 3.21 Å) and 4 Ni at 3.21 Å", "Ni": "5 Ga (1 at 2.35 and 4 at 2.36 Å) and 4 Y at 3.21 Å", "Ga1": "4 Y at 2.93 Å and 8 Ga at 3.02 Å [cuboctahedron]", "Ga2": "1 Ni at 2.35 Å, 2 Ga at 2.51 Å and 6 Y (4 at 3.11 and 2 at 3.21 Å)", "Ga3 and Ga4": "2 Ni at 2.36 Å (123° apart), 6 Ga at 2.93 to 3.02 Å and 4 Y at 3.02 to 3.20 Å [distorted cuboctahedron]"}, "lowest_mixture_of_other_formulas": [{"formula": "YNiGa2", "space_group": "Cmmm", "share_of_atoms": 0.444, "formation_energy_eV_per_atom": -0.708, "structure_is_by_analogy": true}, {"formula": "YGa2", "space_group": "P6/mmm", "share_of_atoms": 0.417, "formation_energy_eV_per_atom": -0.773, "structure_is_from": "the Materials Project"}, {"formula": "Ni2Ga3", "space_group": "P-3m1", "share_of_atoms": 0.139, "formation_energy_eV_per_atom": -0.426, "structure_is_from": "the Materials Project"}], "energy_above_that_mixture_meV_per_atom": 25}, "notes_on_the_results": {"notes": ["The YNiGa₂ in the mixture lies 14 meV per atom below a measured form, which is in space group Cmcm (COD 1523101).", "The relaxed crystal is itself among the listed phases, one from Alexandria.", "No lower state came from starting with parallel or opposed spins."]}, "run_times": {"relaxation_and_ground_state": ["The learned potential PET-OMat, first guess at the structure, which DFT may not use (12 atoms): 7 s on 4 vCPUs (Intel Xeon).", "r²SCAN single point, 15 runs: from 8 s (12 atoms, 200 k-points, light settings) to 2.6 min (24 atoms, 144 k-points, spin-polarised, light settings) on 4 vCPUs, summing to 12 min.", "r²SCAN relaxation, 2 runs (12 atoms): 13 s (243 k-points, 5 steps) and 58 s (480 k-points, 4 steps) on 4 vCPUs.", "r²SCAN single point with band energies (12 atoms, 200 k-points, bands at 179 k-points): 27 s on 4 vCPUs (AMD EPYC 9R45).", "Together these used 54 vCPU-minutes."]}}